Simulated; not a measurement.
{"material": "amorphous SiO₂/largely crystalline HfO₂ with an oxide layer of 75% Dy and 25% Ti", "family": "dipole layers between amorphous silica and largely crystalline hafnia", "design": {"dopant": "Dy", "codopant": "Ti", "share": 25}, "added_cations_1e14_per_cm2": {"Dy": 5.44, "Ti": 1.81}, "method": "Learned potentials made this structure. NEP89 quenched the two films, and PET-MAD relaxed them, and then, with every mass set to 25 u, melted the middle of the stack at 5000 K, held it at 3200 K for 4.5 ps, cooled it to 1400 K in 9 ps and then to 100 K, and relaxed it. r²SCAN in our DFT code at 500 eV (PAW, Γ point, dipole correction) then relaxed it for up to 12 steps, towards 0.12 eV/Å. Atoms tagged 0 stayed where the potentials put them, and those tagged 2 moved as one body. The undoped stacks' and crystalline oxides' values were calculated beforehand in our DFT code, with the same PAW files. A threshold shift is the vacuum step of a blank, which is the same stack with a layer of HfO₂, less this stack's. The learned potential is poor for open 4f shells, so it melted Y in place of Dy, and only the DFT relaxation tells the two apart. There Dy is trivalent, with its 4f electrons held in the core, so their levels are left out of the gap.", "check_against_measurements": "This method missed its check: for six elements, differences between mean shifts were 0.32 V off, where 0.25 was allowed and predicting no change gives 0.44. That supports a large change's direction, and not its size. The other quantities are unchecked. Measured with Dy alone, in other stacks: about −0.25 V from a 1 nm cap, of which an unknown share reached the interface (Van Elshocht et al., Journal of Vacuum Science and Technology B 27, 209, 2009). Measured with Ti alone, in other stacks: about +0.25 V for 1 nm of its oxide (Maeng et al., Applied Physics Letters 96, 082905, 2010).", "limits": "There is no silicon channel, gate metal or fixed charge, and the layer was put at the interface by hand. The potentials have no explicit long-range electrostatics. PET-MAD's energies favour large dipoles more than r²SCAN's do, so it probably exaggerates differences between layers. The slab's free faces can set its gap. The melt's height is fixed by an assumed volume for each oxide, which the added thickness mostly repeats.", "note": "This is one small glass. Its step scatters from glass to glass by 0.6 to 1.2 V, depending on the layer, so only the mean of many is a prediction. A state's shares are as our DFT code divides it among the atoms, and another division would give other shares.", "caution": "Some of these results are doubtful; see the notes after them.", "zero_of_the_shifts": "The blank only adds HfO₂ to HfO₂, which should shift nothing, yet its vacuum step lies 0.26 ± 0.05 V from that of the stack with no layer, for an unknown cause. So the zero of these shifts is unsure by about that much, and those from the blank were mostly more negative than the measured ones. This layer's mean shift is negative from the blank and positive from the stack with no layer, so the calculation doesn't show which way it moves a threshold.", "threshold_shift_of_all_cells_V": {"mean": -0.188, "standard_error": 0.069, "cells": 127, "mean_from_the_stack_with_no_layer": 0.077}, "r2SCAN": {"vacuum_step_hafnia_less_silica_eV": -2.006, "slab_gap_eV": 3.076, "highest_filled_state_shares": {"O": 0.95, "Si": 0.02, "Hf": 0.0, "Ti": 0.0, "Dy": 0.02}, "lowest_empty_state_shares": {"O": 0.21, "Si": 0.0, "Hf": 0.02, "Ti": 0.76, "Dy": 0.0}, "threshold_shift_V": 0.003, "largest_force_left_eV_per_angstrom": 0.066, "dopants": {"Dy": {"effective_coordination_number": 5.15, "oxygen_bond_angstrom": 2.265, "share_of_its_oxygens_on_Si": 0.62, "share_of_its_oxygens_on_Hf": 0.33}, "Ti": {"effective_coordination_number": 3.96, "oxygen_bond_angstrom": 1.831, "share_of_its_oxygens_on_Si": 0.25, "share_of_its_oxygens_on_Hf": 0.62}}, "Si_O_Si_bridges": 42, "oxygens_on_one_Si": 13, "O_O_bonds": 0}, "structure_from_the_learned_potentials": {"cell_angstrom": [10.5, 10.5, 30.0], "elements": "O O Si O Si Si Si O O O O Si O O O O O O O Si O Si O Si O Si Si O O Si O Si O O O O O Si O O Si O Si Si O O Si O O O O Si Si O O O Si O Si O O O O O O O O Si O Si Si O Hf O O Hf O Hf O O Hf O Hf O O O O O Hf Hf O O Hf O O O O Hf O O Hf O O O O O O O Hf Hf O O O O Hf O Hf O Hf Hf O O Hf Hf Hf O O Hf O O Hf O Hf O O O O Hf O Hf O O O O O Ti Ti Dy O O O O O O Dy Dy Dy Dy O O O O O Dy O", "tags": "011100011011011010010101011011011011110001000101111110110001100010011101221111111222212112211211212112111122122121222221122211212222211122112121111111111111111111111", "positions_angstrom": [[1.367, 3.552, 9.329], [1.199, 5.331, 11.313], [6.974, 4.733, 9.916], [4.166, 4.86, 12.695], [2.68, 0.043, 7.534], [1.785, 3.06, 7.833], [7.221, 2.867, 6.218], [6.204, 9.714, 13.505], [9.214, 10.056, 11.279], [1.906, 1.447, 7.766], [7.264, 8.419, 11.541], [6.754, 8.248, 13.07], [5.672, 4.278, 8.921], [1.159, 0.948, 17.143], [5.576, 7.118, 13.083], [3.459, 10.0, 8.88], [3.198, 8.309, 13.541], [0.466, 3.497, 6.908], [2.461, 7.602, 8.859], [10.032, 4.108, 16.857], [6.526, 1.433, 5.816], [3.616, 8.342, 15.137], [8.234, 2.994, 7.57], [7.602, 9.889, 10.892], [9.153, 5.465, 6.84], [5.687, 5.505, 12.755], [8.92, 2.2, 14.713], [6.089, 9.77, 7.05], [6.619, 0.533, 11.524], [5.433, 0.742, 12.734], [8.081, 5.749, 9.158], [0.095, 9.166, 11.187], [10.443, 3.038, 11.426], [5.876, 3.805, 6.431], [0.614, 6.179, 13.758], [10.3, 7.618, 11.653], [6.295, 5.418, 11.239], [1.298, 3.753, 10.893], [10.291, 7.312, 8.153], [7.688, 7.738, 7.628], [4.943, 3.433, 7.741], [10.02, 3.099, 15.58], [8.811, 6.591, 7.961], [9.366, 3.856, 6.688], [3.839, 0.305, 6.386], [3.671, 8.453, 11.012], [5.399, 0.698, 6.783], [2.66, 3.102, 11.413], [9.227, 5.231, 12.217], [6.375, 4.977, 14.118], [3.415, 6.738, 15.515], [0.1, 6.126, 12.215], [8.993, 3.637, 11.868], [5.242, 8.067, 8.84], [7.907, 3.568, 10.649], [0.452, 3.707, 18.222], [3.756, 8.474, 9.412], [8.5, 3.417, 5.298], [6.584, 8.789, 8.218], [3.888, 0.116, 12.481], [2.876, 9.661, 15.67], [1.533, 9.385, 7.237], [3.312, 3.668, 7.531], [7.314, 9.8, 9.267], [5.05, 2.336, 12.237], [0.505, 9.265, 9.63], [5.182, 1.82, 7.973], [3.018, 9.266, 12.264], [8.642, 2.817, 13.238], [3.774, 3.25, 12.572], [1.046, 8.33, 8.416], [1.426, 9.641, 12.03], [8.343, 9.636, 23.168], [4.845, 0.571, 24.695], [5.308, 1.155, 14.382], [1.298, 0.087, 19.428], [1.364, 9.389, 21.046], [4.775, 5.418, 19.18], [8.337, 9.359, 20.977], [4.807, 9.406, 20.999], [10.023, 2.673, 20.666], [10.091, 5.504, 22.886], [1.339, 4.384, 23.172], [3.093, 0.248, 22.883], [3.092, 5.495, 22.877], [10.162, 9.283, 19.072], [10.093, 0.253, 22.875], [6.608, 4.279, 19.165], [1.379, 5.463, 19.411], [6.593, 6.971, 24.268], [1.341, 0.57, 24.696], [2.967, 3.013, 13.964], [4.828, 0.223, 19.053], [1.339, 3.012, 24.646], [2.96, 3.981, 19.019], [2.694, 3.221, 16.391], [4.838, 3.013, 24.65], [8.028, 5.821, 18.671], [3.091, 2.969, 22.69], [6.232, 6.84, 18.782], [6.729, 2.831, 20.588], [8.34, 5.823, 24.702], [3.109, 9.479, 19.064], [1.209, 4.155, 20.969], [1.314, 6.904, 20.814], [1.394, 1.604, 20.839], [10.092, 8.226, 22.689], [6.592, 8.225, 22.685], [6.447, 8.078, 20.506], [10.093, 6.974, 24.274], [4.842, 5.822, 24.691], [4.787, 6.854, 20.779], [10.093, 2.977, 22.688], [8.492, 4.057, 20.95], [3.093, 6.968, 24.264], [3.092, 8.221, 22.681], [10.094, 1.72, 24.27], [6.594, 0.252, 22.878], [6.593, 1.718, 24.273], [3.169, 2.72, 20.633], [8.318, 1.528, 20.93], [8.344, 0.57, 24.696], [1.342, 9.635, 23.167], [3.093, 1.718, 24.274], [9.991, 7.898, 20.536], [4.772, 4.14, 20.971], [8.342, 8.265, 24.641], [3.117, 8.037, 20.547], [4.842, 8.263, 24.639], [8.344, 3.012, 24.643], [4.842, 4.38, 23.171], [6.593, 5.5, 22.88], [8.343, 4.387, 23.173], [6.874, 1.639, 18.881], [6.508, 9.548, 19.039], [8.173, 6.915, 20.462], [1.345, 8.264, 24.64], [4.844, 9.634, 23.167], [4.895, 1.618, 20.54], [8.354, 0.146, 19.31], [1.344, 5.822, 24.697], [10.064, 1.319, 19.149], [6.587, 2.973, 22.692], [10.077, 6.286, 19.001], [8.484, 10.426, 17.162], [10.136, 10.455, 16.354], [1.942, 2.589, 17.785], [5.973, 6.424, 15.748], [5.193, 4.87, 17.157], [7.552, 2.068, 15.555], [0.345, 5.391, 16.302], [5.054, 0.955, 17.084], [2.961, 1.465, 18.896], [5.192, 8.52, 15.672], [2.244, 5.044, 14.895], [6.56, 10.336, 15.672], [6.452, 3.018, 17.167], [9.564, 7.054, 15.304], [8.553, 4.117, 17.494], [7.999, 6.591, 16.806], [9.627, 0.724, 14.738], [7.79, 7.821, 14.247], [3.022, 6.566, 18.965], [3.389, 1.2, 15.338], [10.493, 8.817, 15.955]]}, "structure_after_r2SCAN": {"cell_angstrom": [10.5, 10.5, 30.0], "elements": "O O Si O Si Si Si O O O O Si O O O O O O O Si O Si O Si O Si Si O O Si O Si O O O O O Si O O Si O Si Si O O Si O O O O Si Si O O O Si O Si O O O O O O O O Si O Si Si O Hf O O Hf O Hf O O Hf O Hf O O O O O Hf Hf O O Hf O O O O Hf O O Hf O O O O O O O Hf Hf O O O O Hf O Hf O Hf Hf O O Hf Hf Hf O O Hf O O Hf O Hf O O O O Hf O Hf O O O O O Ti Ti Dy O O O O O O Dy Dy Dy Dy O O O O O Dy O", "tags": "011100011011011010010101011011011011110001000101111110110001100010011101221111111222212112211211212112111122122121222221122211212222211122112121111111111111111111111", "positions_angstrom": [[1.367, 3.552, 9.329], [1.154, 5.39, 11.265], [6.972, 4.74, 9.888], [4.184, 4.943, 12.59], [2.68, 0.043, 7.534], [1.785, 3.06, 7.833], [7.221, 2.867, 6.218], [6.028, 9.779, 13.425], [9.194, 10.11, 11.256], [1.906, 1.447, 7.766], [7.243, 8.484, 11.546], [6.65, 8.337, 13.038], [5.672, 4.278, 8.921], [0.878, 0.922, 16.985], [5.525, 7.165, 13.038], [3.459, 10.0, 8.88], [3.138, 8.379, 13.477], [0.466, 3.497, 6.908], [2.461, 7.602, 8.859], [9.763, 4.119, 16.738], [6.526, 1.433, 5.816], [3.41, 8.414, 15.09], [8.234, 2.994, 7.57], [7.587, 9.943, 10.878], [9.153, 5.465, 6.84], [5.697, 5.562, 12.702], [8.793, 2.198, 14.588], [6.089, 9.77, 7.05], [6.596, 0.588, 11.489], [5.363, 0.819, 12.65], [8.081, 5.749, 9.158], [0.058, 9.204, 11.172], [10.432, 3.088, 11.428], [5.876, 3.805, 6.431], [0.512, 6.16, 13.729], [10.246, 7.663, 11.657], [6.341, 5.46, 11.212], [1.277, 3.805, 10.875], [10.291, 7.312, 8.153], [7.688, 7.738, 7.628], [4.943, 3.433, 7.741], [9.86, 3.153, 15.44], [8.811, 6.591, 7.961], [9.366, 3.856, 6.688], [3.839, 0.305, 6.386], [3.662, 8.493, 11.006], [5.399, 0.698, 6.783], [2.648, 3.169, 11.368], [9.17, 5.257, 12.149], [6.369, 5.052, 14.081], [3.177, 6.834, 15.475], [0.04, 6.155, 12.172], [8.956, 3.66, 11.802], [5.242, 8.067, 8.84], [7.891, 3.554, 10.579], [0.092, 3.659, 18.141], [3.756, 8.474, 9.412], [8.5, 3.417, 5.298], [6.584, 8.789, 8.218], [3.795, 0.22, 12.4], [2.648, 9.735, 15.57], [1.533, 9.385, 7.237], [3.312, 3.668, 7.531], [7.314, 9.8, 9.267], [5.037, 2.415, 12.135], [0.505, 9.265, 9.63], [5.182, 1.82, 7.973], [2.968, 9.338, 12.208], [8.53, 2.83, 13.128], [3.783, 3.35, 12.489], [1.046, 8.33, 8.416], [1.377, 9.7, 12.003], [8.014, 9.744, 22.836], [4.516, 0.679, 24.363], [5.195, 1.255, 14.287], [0.986, 0.136, 19.133], [1.042, 9.456, 20.748], [4.437, 5.472, 18.854], [8.017, 9.447, 20.653], [4.497, 9.501, 20.673], [9.732, 2.775, 20.302], [9.762, 5.612, 22.554], [1.01, 4.492, 22.84], [2.764, 0.356, 22.551], [2.763, 5.603, 22.545], [9.892, 9.306, 18.758], [9.764, 0.361, 22.543], [6.223, 4.285, 18.846], [1.061, 5.541, 19.093], [6.264, 7.079, 23.936], [1.012, 0.678, 24.364], [2.976, 3.145, 13.878], [4.501, 0.273, 18.788], [1.01, 3.12, 24.314], [2.626, 4.039, 18.703], [2.367, 3.182, 16.18], [4.509, 3.121, 24.318], [7.727, 5.777, 18.544], [2.762, 3.077, 22.358], [5.94, 6.847, 18.457], [6.425, 2.861, 20.264], [8.011, 5.931, 24.37], [2.792, 9.531, 18.764], [0.922, 4.258, 20.677], [1.016, 6.98, 20.506], [1.08, 1.708, 20.491], [9.763, 8.334, 22.357], [6.263, 8.333, 22.353], [6.124, 8.15, 20.17], [9.764, 7.082, 23.942], [4.513, 5.93, 24.359], [4.477, 6.941, 20.451], [9.764, 3.085, 22.356], [8.183, 4.192, 20.516], [2.764, 7.076, 23.933], [2.763, 8.329, 22.349], [9.765, 1.828, 23.938], [6.265, 0.36, 22.546], [6.264, 1.826, 23.941], [2.874, 2.813, 20.332], [8.023, 1.638, 20.647], [8.015, 0.678, 24.364], [1.013, 9.743, 22.835], [2.764, 1.826, 23.942], [9.684, 7.961, 20.233], [4.418, 4.242, 20.66], [8.013, 8.373, 24.309], [2.794, 8.094, 20.228], [4.513, 8.371, 24.307], [8.015, 3.12, 24.312], [4.513, 4.488, 22.839], [6.264, 5.608, 22.548], [8.014, 4.495, 22.841], [6.615, 1.691, 18.562], [6.184, 9.591, 18.684], [7.831, 7.0, 20.226], [1.016, 8.372, 24.308], [4.515, 9.742, 22.835], [4.614, 1.703, 20.246], [8.04, 0.209, 19.01], [1.016, 5.93, 24.365], [9.731, 1.333, 18.872], [6.258, 3.081, 22.36], [9.741, 6.331, 18.807], [8.249, 10.368, 16.917], [9.934, 10.39, 16.173], [1.619, 2.594, 17.578], [5.817, 6.527, 15.672], [4.827, 4.898, 16.848], [7.432, 2.044, 15.418], [0.185, 5.396, 16.324], [4.776, 1.049, 16.852], [2.704, 1.513, 18.636], [4.98, 8.592, 15.621], [2.13, 5.085, 14.867], [6.358, 10.355, 15.583], [6.149, 3.069, 16.835], [9.387, 7.021, 15.199], [8.26, 4.108, 17.296], [7.823, 6.56, 16.674], [9.534, 0.743, 14.578], [7.636, 7.987, 14.275], [2.704, 6.635, 18.652], [3.225, 1.25, 15.14], [10.353, 8.765, 15.785]]}, "notes_on_the_results": {"known_limit": "Where our DFT code holds a lanthanide's 4f shell in the core, it uses pslibrary's PAW files with an added f projector. That projector was set by agreement with VASP, so a repeat in VASP isn't wholly independent. "}, "run_times": ["melt and quench of 2 cells with the learned potential PET-MAD, 64 runs (165 atoms): 1,990 to 5,839 s each on 4 vCPUs (AMD EPYC, Intel Xeon).", "r²SCAN relaxation in our DFT code, 128 runs (165 atoms): 114 to 1,464 s each on 16 vCPUs (AMD EPYC, Intel Xeon).", "HSE06 single point in our DFT code, 4 runs (165 atoms): 517 to 882 s each on 16 vCPUs (AMD EPYC)."]}